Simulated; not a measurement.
{"formula": "Pd2AgGa8", "space_group": "C2/m", "property": "orbital make-up of the electronic states", "method": {"name": "r²SCAN, with Löwdin's projections of the states", "program": "our DFT code", "known_error": "In our tests on 61 crystals, our DFT code and VASP agreed within 0.05 eV on a centre and 1 point on a share nine times in ten, but another choice of orbitals often changes a share by 10 to 60% of itself, and typically moves a centre by 0.1 eV, or by 0.3 for an early metal's d and 0.7 for a metal's p."}, "notes": ["Our DFT code projects the states on free atoms' orbitals, made orthogonal by Löwdin's method, and our own script averages over energy, so counts and shares are approximate.", "A shell's centre is the mean energy of the middle 80% of its filled states, over all its element's atoms, and its marks are the means around their 10% and 90% points. Its count includes its share of the bonds, so a formally empty shell has one too.", "Energies are from the Fermi level, and states are counted down to −12 eV, or −17 for Ga 4s and Ga 4p. A shell may have gaps between its marks, so its centre is a mean and needn't be a level. Weight in a distant band can pull a mark far out, and the centre too.", "Densities of states are of both spins, and are converged to about 5%, except beside narrow peaks and in dips. Those at the Fermi level are averaged over about 0.1 eV, so beside a steep edge they take in its tail.", "The rest of the states lies in shells that aren't named, such as most elements' outer s, or in no orbital, as between the atoms. Most metals' empty p shells aren't projected on, so their neighbours' counts and shares take in part of that weight."], "structure": {"cell": {"a": 11.652, "b": 7.092, "c": 4.953, "beta": 106.6}, "sites": [["Pd", "4i", 0.2322, 0, 0.9478], ["Ag", "2a", 0, 0, 0], ["Ga", "4i", 0.1931, 0, 0.4226], ["Ga", "4i", 0.4151, 0, 0.7635], ["Ga", "8j", 0.1013, 0.2825, 0.7209]], "relaxed_in": "r²SCAN", "starting_structure": "a calculated one from the Alexandria database"}, "values": {"filled_shells": {"Pd 4d": {"electrons_per_atom": 9.2, "centre_eV": -3.98, "lower_mark_eV": -5.7, "upper_mark_eV": -2.4}, "Ag 4d": {"electrons_per_atom": 9.7, "centre_eV": -5.21, "lower_mark_eV": -6.3, "upper_mark_eV": -3.9}, "Ga 4s": {"electrons_per_atom": 1.2, "centre_eV": -6.11, "lower_mark_eV": -10.0, "upper_mark_eV": -1.4}, "Ga 4p": {"electrons_per_atom": 1.9, "centre_eV": -4.02, "lower_mark_eV": -8.8, "upper_mark_eV": -0.8}}, "states_at_the_fermi_level_per_eV_per_atom": 0.28, "mean_states_per_eV_per_atom_in_ranges_from_the_fermi_level": {"−1.5 to 0 eV": 0.32, "−0.3 to 0 eV": 0.27, "0 to 0.3 eV": 0.26, "0 to 1.5 eV": 0.34}, "shares_at_the_fermi_level_percent": {"Ga 4p": 58, "Ga 4s": 23, "Pd 4d": 12, "Ag 4d": 2, "the rest": 6}, "states_at_the_fermi_level_per_eV_per_atom_of_its_element": {"Pd 4d": 0.18, "Ag 4d": 0.051, "Ga 4s": 0.087, "Ga 4p": 0.22}}, "ground_state": {"method": "r²SCAN", "program": "our DFT code", "energy_above_hull_meV_per_atom": 103, "magnetic_order": "none"}, "notes_on_the_results": {"notes": ["Within 1.5 eV of the Fermi level the density of states, per eV and atom and averaged over about 0.1 eV, is highest (0.41) at the upper end of that range. Within 1.5 eV of the Fermi level it is lowest (0.25) at +0.25 eV."]}, "run_times": {"this_property": ["Our DFT code, r²SCAN single point with density of states (11 atoms, 288 k-points, 1,694-point k-mesh for the density of states): 62 s on 16 vCPUs (Intel Xeon)."]}}